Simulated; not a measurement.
{"formula": "Mg2RuO4", "space_group": "P4_122", "property": "band gap and magnetic moments under pressure", "method": {"name": "r²SCAN, from cells of slightly less and more volume with the shape and atoms relaxed, at 0 K", "program": "dft", "known_error": "In our tests of r²SCAN on nine mostly stiff crystals without moments, the gap's dE/d ln V was on average 1.0 eV from the measured one and its dE/dP 7 meV per GPa, though a soft crystal's error per GPa can be many times that, and those tests say nothing of a magnet's slopes."}, "notes": ["The remaining notes are on the crystal's structure and ground state.", "r²SCAN can choose the wrong magnetic order, or give one to a crystal that really has none."], "caution": "Some of these results are doubtful; see the notes after them.", "values": {"gap_slope_with_pressure_meV_per_GPa": null, "gap_slope_with_log_volume_eV": null, "least_direct_gap_slope_with_log_volume_eV": null, "log_moment_slope_with_log_volume": 0.06, "hydrostatic_bulk_modulus_GPa": 164}, "structure": {"cell": {"a": 6.005, "c": 8.397}, "sites": [["Mg", "4a", 0, 0.2553, 0], ["Mg", "4c", 0.2376, 0.2376, 0.375], ["Ru", "4b", 0.5, 0.2622, 0], ["O", "8d", 0.0352, 0.2616, 0.7547], ["O", "8d", 0.2538, 0.4932, 0.993]], "relaxed_in": "r²SCAN", "starting_structure": "a calculated one from the Alexandria database"}, "ground_state": {"method": "r²SCAN", "program": "dft", "energy_above_hull_meV_per_atom": 35, "band_gap_eV": 0.55, "magnetic_order": "antiferromagnetic"}, "notes_on_the_results": {"notes": ["With 2% less and more volume (steps of 0.02 in ln V), and the shape and atoms relaxed, in the same magnetic order, the pressure changes by +3.41 and −3.13 GPa, which is a bulk modulus of 164 GPa. Each 1% of volume changes a by 0.31% and c by 0.38%.", "The r²SCAN gap changes by +9 meV when squeezed and by −39 meV when stretched. Those make no single slope. The squeezed side alone gives a dE/d ln V of −0.44 eV and the stretched side −1.94, and neither counts as a result.", "The least direct gap changes by +8 meV when squeezed and by −44 meV when stretched. Those make no single slope. The squeezed side alone gives a dE/d ln V of −0.38 eV and the stretched side −2.19, and neither counts as a result.", "The integral of the spin density's size, which is 0.29 μB per atom, changes by −0.12% when squeezed and by +0.12% when stretched, so d ln m/d ln V is 0.06.", "The remaining notes are on the crystal's structure and ground state.", "Without a U, the gap in r²SCAN of a compound with moments on an open d shell can be several times too narrow.", "The ground state leaves out spin–orbit coupling, which is strong on Ru, and can change or remove the moments, and with them the order and any gap."]}, "run_times": {"this_property": ["r²SCAN relaxation in a fixed cell, 5 runs (56 atoms, 72 k-points, spin-polarised): from 83 s (2 steps) to 5.0 min (3 steps) on 16 vCPUs, summing to 16 min.", "r²SCAN single point with band energies, 3 runs (56 atoms, 72 k-points, spin-polarised): from 83 s (bands at 27 k-points) to 1.8 min (bands at 28 k-points) on 16 vCPUs (AMD EPYC), summing to 4.9 min.", "Together these used 5.6 vCPU-hours."]}}